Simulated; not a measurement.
{"formula": "Ca3TaNb3N8", "space_group": "R-3m", "property": "plasma frequency and Fermi velocity", "method": {"name": "r²SCAN", "program": "The DFT code and BoltzTraP2 26.3.1", "known_error": "In our tests on 28 metals, its plasma frequencies missed the measured ones by 13% in the median and were mostly too high, most of all in the magnets Fe and FeSn, at 1.7 and 2.6 times the measured."}, "notes": ["BoltzTraP2 interpolated the bands from 146 irreducible k-points. The sums over the Fermi surface are at 300 K, without spin–orbit coupling. The plasma frequency is Drude's, unscreened. All electrons are taken to have one mean free path λ, which isn't calculated. Correlations that make electrons heavier are left out."], "structure": {"cell": {"a": 6.26, "c": 16.848}, "sites": [["Ca", "9d", 0.5, 0, 0.5], ["Ta", "3a", 0, 0, 0], ["Nb", "9e", 0.5, 0, 0], ["N", "6c", 0, 0, 0.2609], ["N", "18h", 0.1636, 0.8364, 0.0669]], "relaxed_in": "r²SCAN", "starting_structure": "a calculated one from the Alexandria database"}, "values": {"plasma_frequency_eV": 3.5, "rms_fermi_velocity_1e5_m_per_s": 4.85, "resistivity_times_mean_free_path_1e-16_ohm_m2": 20.5, "lowest_plasma_frequency_eV": 2.68, "highest_plasma_frequency_eV": 3.85, "resistivity_times_mean_free_path_along_best_axis_1e-16_ohm_m2": 17.5, "resistivity_times_mean_free_path_along_worst_axis_1e-16_ohm_m2": 31.0}, "ground_state": {"method": "r²SCAN", "program": "dft", "energy_above_hull_meV_per_atom": 37, "magnetic_order": "none"}, "notes_on_the_results": {"notes": ["The plasma frequency is 3.85 eV in the ab plane and 2.68 along c, with a root mean square of 3.50. On their own k-mesh, these sums have 0.25 states per eV and atom at the Fermi level.", "The resistivity times λ is 17.5 × 10⁻¹⁶ Ω m² in the ab plane and 31.0 along c, with a harmonic mean of 20.5."]}, "run_times": {"this_property": ["r²SCAN single point with band energies, 3 runs (15 atoms, 320 k-points): from 7 s (bands at 49 k-points) to 17 s (bands at 320 k-points) on 16 vCPUs (AMD EPYC), summing to 38 s.", "BoltzTraP2, band interpolation and Boltzmann transport, 2 runs (15 atoms, 5 bands): 5 s (49 irreducible k-points) and 5 s (146 irreducible k-points) on 4 vCPUs (AMD EPYC).", "Together these used 11 vCPU-minutes."]}}